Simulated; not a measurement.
{"formula": "Ti2V4O9", "space_group": "P-3c1", "property": "relaxed structure and formation energy", "method": {"name": "r²SCAN+U (U = 1.4 eV on Ti and 1 eV on V)", "program": "dft", "known_error": "On oxides and halides with a U in our tests, it missed measured formation enthalpies by 0.03 eV per atom and volumes by 1% on average. Its competing phases and elements may have used any of our builds. Put on one zero, their energies agreed within 0.13 meV per atom in nine of ten, but about one magnetic run in fifty ended in another state."}, "notes": ["A learned potential took the relaxation's first steps, and DFT finished it. No distortion of lower symmetry was looked for, except any that an order of spins or orbitals brings, so the crystal may be unstable against one.", "The hull is built from a list of measured and predicted phases of these elements, in the same method. Most of those were relaxed by a learned potential and then loosely by DFT, which in a few left the potential's cell as it was.", "The energies of the metals with a U, and of O₂, F₂ and Cl₂, each have a shift that is fitted to measured formation enthalpies.", "A label such as V1 counts that element's sites, in the structure's order.", "The formation energy is relative to Ti's fitted energy, V's fitted energy and O₂'s fitted energy.", "Our list of phases has no other structure of this formula, so none was compared.", "In our tests on oxides, the gap in r²SCAN with a U missed measured ones by 0.5 eV on average, and was about as often too wide as too narrow.", "r²SCAN+U can choose the wrong magnetic order, or give one to a crystal that really has none."], "caution": "Some of these results are doubtful; see the notes after them.", "structure": {"cell": {"a": 5.069, "c": 13.889}, "sites": [["Ti", "4c", 0, 0, 0.1473], ["V", "4d", "1/3", "2/3", 0.01], ["V", "4d", "1/3", "2/3", 0.3179], ["O", "6f", 0.2983, 0, 0.25], ["O", "12g", 0.0223, 0.3453, 0.9142]], "relaxed_in": "r²SCAN+U (U = 1.4 eV on Ti and 1 eV on V)", "before_relaxation": {"source": "a calculated one from the Alexandria database", "space_group": "P-3c1", "cell": {"a": 5.163, "c": 14.097}, "sites": [["Ti", "4c", 0, 0, 0.1467], ["V", "4d", "1/3", "2/3", 0.0124], ["V", "4d", "1/3", "2/3", 0.3167], ["O", "6f", 0.2988, 0, 0.25], ["O", "12g", 0.0266, 0.343, 0.9131]]}}, "values": {"formation_energy_eV_per_atom": -2.785, "energy_above_hull_meV_per_atom": 0, "band_gap_eV": 0.99, "gap_is_direct": true, "least_direct_gap_eV": 0.99, "density_g_per_cm3": 4.77, "volume_Å3_per_atom": 10.3, "magnetic_order": "antiferromagnetic", "kind_of_order_is_decided_in_this_method": true, "net_moment_μB_per_formula_unit": 0.0, "dimensions_of_bonding": 3, "is_polar": false, "nearest_neighbours_Å": {"Ti–O": 1.9, "V–O": 2.02}, "neighbours": {"Ti": "6 O (3 at 1.90 and 3 at 2.08 Å) [TiO₆ octahedron, angles 78 to 101°]", "V1": "6 O (3 at 2.06 and 3 at 2.08 Å) [VO₆ octahedron, angles 84 to 96°]", "V2": "6 O (3 at 2.02 and 3 at 2.09 Å) [VO₆ octahedron, angles 83 to 100°]", "O1": "2 V at 2.02 Å and 2 Ti at 2.08 Å", "O2": "1 Ti at 1.90 Å and 3 V (1 at 2.06, 1 at 2.08 and 1 at 2.09 Å)"}, "shortest_distances_of_other_pairs_Å": {"V–V": 2.67, "Ti–Ti": 2.85, "Ti–V": 2.97}, "lowest_mixture_of_other_formulas": [{"formula": "TiVO3", "space_group": "R-3", "share_of_atoms": 0.667, "formation_energy_eV_per_atom": -2.905, "structure_is_from": "the Materials Project"}, {"formula": "V2O3", "space_group": "C2/c", "share_of_atoms": 0.333, "formation_energy_eV_per_atom": -2.517, "structure_is_from": "the Materials Project"}], "energy_above_that_mixture_meV_per_atom": -10}, "notes_on_the_results": {"notes": ["Through its 6 O, Ti shares a face with 1 Ti, edges with 3 V, and corners with 9 V. Through its 6 O, V1 shares a face with 1 V, edges with 3 V, and corners with 6 Ti and 3 V (V–O–V 131°). Through its 6 O, V2 shares a face with 1 V, edges with 3 Ti, and corners with 3 Ti and 6 V (V–O–V 119 to 131°).", "Occupations of the d shells' natural orbitals, out of 1 for each spin, with U = 1.4 eV on Ti and 1 eV on V: Ti, majority 0.29 × 2, 0.18 × 3 and minority 0.29 × 2, 0.18, 0.16 × 2; V1, majority 0.96 × 2, 0.61, 0.19 × 2 and minority 0.17 × 2, 0.08, 0.06 × 2; V2, majority 0.96 × 2, 0.40, 0.22 × 2 and minority 0.20 × 2, 0.09, 0.07 × 2.", "The electrons with a U may settle in several states, and this is the lowest that a search found in this cell.", "The band gap is direct, at Γ."]}, "run_times": {"relaxation_and_ground_state": ["The learned potential PET-OMat, first guess at the structure, which DFT may not use (30 atoms): 11 s on 4 vCPUs (AMD EPYC).", "r²SCAN+U single point, 27 runs: from 7 s (30 atoms, 50 k-points, light settings) to 4.4 min (60 atoms, 36 k-points, spin-polarised, light settings) on 4 vCPUs, summing to 23 min.", "r²SCAN+U single point, 4 runs (spin-polarised): from 4 s (30 atoms, 256 k-points) to 9 s (60 atoms, 36 k-points, light settings) on one H100 GPU, summing to 22 s.", "r²SCAN+U single point, 14 runs (spin-polarised, light settings): from 9 s (30 atoms, 50 k-points) to 5.5 min (60 atoms, 36 k-points) on 16 vCPUs, summing to 11 min.", "r²SCAN+U search for the lowest filling of the orbitals, 2 runs (30 atoms, 9 k-points, spin-polarised, light settings): 16 to 98 s each on 4 vCPUs (AMD EPYC 9R45).", "r²SCAN+U relaxation, 3 runs (spin-polarised): from 5 s (30 atoms, 72 k-points, 6 steps) to 10 s (60 atoms, 60 k-points, 9 steps) on one H100 GPU, summing to 21 s.", "r²SCAN+U relaxation, 4 runs (30 atoms, 72 k-points, spin-polarised): from 1.9 min to 2.4 min (both of those: 7 steps) on 4 vCPUs, summing to 8.4 min.", "r²SCAN+U single point, 9 runs (30 atoms, 50 k-points, spin-polarised, light settings): 23 s to 9.9 min each on 4 vCPUs, summing to 26 min.", "r²SCAN+U single point, 6 runs (30 atoms, 50 k-points, spin-polarised, light settings): 17 to 70 s each on 16 vCPUs, summing to 3.7 min.", "r²SCAN+U single point (60 atoms, 36 k-points, spin-polarised, light settings): 62 s on 32 vCPUs (AMD EPYC).", "r²SCAN+U single point with band energies (30 atoms, 144 k-points, bands at 54 k-points, spin-polarised): 4 s on one H100 GPU.", "r²SCAN+U single point with band energies (30 atoms, 144 k-points, bands at 3 k-points, spin-polarised): 94 s on 4 vCPUs (Intel Xeon 6975P-C).", "Together these used 8.4 vCPU-hours and 47 s of an H100."]}}